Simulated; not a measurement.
{"formula": "Sr2Ag3AuSn4", "space_group": "P-4m2", "property": "relaxed structure and formation energy", "method": {"name": "r²SCAN", "program": "dft", "known_error": "On alloys and other crystals with few anions or none in our tests, it missed measured formation enthalpies by 0.05 eV per atom and volumes by 1.5% on average. Its competing phases and elements may have used any of our builds. Put on one zero, their energies agreed within 0.13 meV per atom in nine of ten, but about one magnetic run in fifty ended in another state."}, "notes": ["A learned potential took the relaxation's first steps, and DFT finished it. No distortion of lower symmetry was looked for, except any that an order of spins or orbitals brings, so the crystal may be unstable against one.", "The values with spin–orbit coupling rest on a further run, with no atom moved. All the others leave it out.", "The hull is built from a list of measured and predicted phases of these elements, in the same method. Most of those were relaxed by a learned potential and then loosely by DFT, which in a few left the potential's cell as it was.", "In our tests the cohesive energies of 22 transition metals missed by 0.4 eV per atom on average, and a compound carries its elements' errors in proportion.", "The states at the Fermi level are averaged over about 0.1 eV.", "A label such as Ag1 counts that element's sites, in the structure's order.", "The formation energy is relative to fcc Sr (ferromagnetic in r²SCAN, unlike the real metal; the moments lower that metal by about 8 meV per Sr atom), fcc Ag, fcc Au and grey Sn.", "Our list of phases has no other structure of this formula, so none was compared.", "r²SCAN puts grey tin, the reference for Sn, about 0.1 eV per atom too far below white tin, the metal (against the real difference in Mehl et al., arXiv:2010.07168). So a metal's formation energy can be about 0.1 eV too high for each Sn atom, as our fit to measured intermetallics also finds, with a wide scatter. That changes its energy above the hull only where elemental Sn is a competing phase."], "structure": {"cell": {"a": 4.684, "c": 11.587}, "sites": [["Sr", "2g", 0, 0.5, 0.2391], ["Ag", "1a", 0, 0, 0], ["Ag", "2g", 0, 0.5, 0.6389], ["Au", "1b", 0.5, 0.5, 0], ["Sn", "1c", 0.5, 0.5, 0.5], ["Sn", "1d", 0, 0, 0.5], ["Sn", "2g", 0, 0.5, 0.872]], "relaxed_in": "r²SCAN", "before_relaxation": {"source": "a calculated one from the Alexandria database", "space_group": "P-4m2", "cell": {"a": 4.759, "c": 11.543}, "sites": [["Sr", "2g", 0, 0.5, 0.2395], ["Ag", "1a", 0, 0, 0], ["Ag", "2g", 0, 0.5, 0.6376], ["Au", "1b", 0.5, 0.5, 0], ["Sn", "1c", 0.5, 0.5, 0.5], ["Sn", "1d", 0, 0, 0.5], ["Sn", "2g", 0, 0.5, 0.8727]]}}, "values": {"formation_energy_eV_per_atom": -0.411, "energy_above_hull_meV_per_atom": 24, "cohesive_energy_eV_per_atom": 3.28, "band_gap_eV": 0.0, "states_at_fermi_level_per_eV_per_atom": 0.38, "unenhanced_sommerfeld_coefficient_mJ_per_K2_per_mol_of_atoms": 0.89, "density_g_per_cm3": 7.65, "volume_Å3_per_atom": 25.42, "magnetic_order": "none", "formation_energy_with_spin_orbit_eV_per_atom": -0.413, "band_gap_with_spin_orbit_eV": 0.0, "states_at_fermi_level_with_spin_orbit_per_eV_per_atom": 0.38, "dimensions_of_bonding": 3, "is_polar": false, "nearest_neighbours_Å": {"Ag–Sn": 2.7, "Au–Sn": 2.77, "Sr–Sn": 3.55}, "neighbours": {"Sr": "8 Sn (4 at 3.55 and 4 at 3.82 Å), 6 Ag (4 at 3.60 and 2 at 3.63 Å) and 2 Au at 3.63 Å [1 more Sn at 4.25 Å]", "Ag1": "4 Sn at 2.77 Å, 4 Au at 3.31 Å and 4 Sr at 3.63 Å", "Ag2": "5 Sn (1 at 2.70 and 4 at 2.84 Å) and 4 Sr at 3.60 Å", "Au": "4 Sn at 2.77 Å, 4 Ag at 3.31 Å and 4 Sr at 3.63 Å", "Sn1 and Sn2": "4 Ag at 2.84 Å, 4 Sn at 3.31 Å and 4 Sr at 3.82 Å [distorted cuboctahedron]", "Sn3": "3 Ag (1 at 2.70 and 2 at 2.77 Å), 2 Au at 2.77 Å and 4 Sr at 3.55 Å [1 more Sr at 4.25 Å]"}, "lowest_mixture_of_other_formulas": [{"formula": "SrAg2Sn2", "space_group": "I4/mmm", "share_of_atoms": 0.667, "formation_energy_eV_per_atom": -0.381, "structure_is_from": "the Materials Project"}, {"formula": "Sr2AgAu3Sn4", "space_group": "P-4m2", "share_of_atoms": 0.333, "formation_energy_eV_per_atom": -0.542, "structure_is_from": "Alexandria"}], "energy_above_that_mixture_meV_per_atom": 24}, "notes_on_the_results": {"notes": ["No lower state came from starting with parallel spins."]}, "run_times": {"relaxation_and_ground_state": ["The learned potential PET-MAD, first guess at the structure, which DFT may not use (10 atoms): 9 s on 4 vCPUs (AMD EPYC).", "r²SCAN single point, 5 runs (10 atoms): from 14 s (128 k-points, light settings) to 28 s (384 k-points) on 4 vCPUs (AMD EPYC), summing to 1.7 min.", "r²SCAN relaxation (10 atoms, 144 k-points, 4 steps): 26 s on 4 vCPUs (AMD EPYC).", "r²SCAN single point with band energies (10 atoms, 196 k-points, bands at 101 k-points): 19 s on 16 vCPUs (AMD EPYC).", "r²SCAN single point with density of states (10 atoms, 72 k-points, 576-point k-mesh for the density of states): 31 s on 4 vCPUs (AMD EPYC).", "r²SCAN+SOC single point with density of states (10 atoms, 72 k-points, 576-point k-mesh for the density of states): 37 s on 16 vCPUs (AMD EPYC).", "Together these used 26 vCPU-minutes."]}}